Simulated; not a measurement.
{"formula": "MnCo3N", "space_group": "Pm-3m", "property": "magnetic ground state among collinear orders", "method": {"name": "r²SCAN", "program": "dft", "known_error": "On metals of V to Ni other than oxides and halides in our tests, it told rightly whether a magnet has a net moment or is an antiferromagnet in 82 of 96, made strong magnets' net moments 14% too large on average, and gave moments to 13 of 22 that have no magnetic order. Its competing phases and elements may have used any of our builds. Put on one zero, their energies agreed within 0.13 meV per atom in nine of ten, but about one magnetic run in fifty ended in another state."}, "notes": ["The moments are spins alone, and a site's is that within a sphere whose radius is about 0.4 of its atom's shortest bond.", "Moments that are too large can reverse the polarisation's sign, as they do in iron.", "In our tests r²SCAN made most magnetic metals' net moments too large, a few by over half. A weak moment can be several times too large, and even a large one may not be real.", "r²SCAN puts the magnetic metals Cr, Fe and Co too low in energy beside many of their compounds, so this crystal's energy above the hull may be too high."], "caution": "Some of these results are doubtful; see the notes after them.", "structure": {"cell": {"a": 3.746}, "sites": [["Mn", "1a", 0, 0, 0], ["Co", "3c", 0, 0.5, 0.5], ["N", "1b", 0.5, 0.5, 0.5]], "relaxed_in": "r²SCAN", "starting_structure": "a calculated one from the Alexandria database"}, "values": {"magnetic_order": "ferromagnetic", "kind_of_order_is_decided_in_this_method": true, "net_moment_μB_per_formula_unit": 8.43, "magnetisation_T": 1.87, "site_moments_μB": {"Mn": 3.88, "Co": 1.46, "N": 0.16}, "spin_polarisation_at_fermi_level_percent": -15, "list_of_orders": [{"order": "parallel spins", "energy_meV_per_magnetic_atom": 0}, {"order": "spins opposed in 1/4 of the Co–Mn pairs at 2.65 Å, 1/4 of the Co–Co pairs at 2.65 Å and half of the bridged Co–Co pairs at 3.75 Å", "energy_meV_per_magnetic_atom": 155}, {"order": "spins opposed in 1/3 of the Co–Mn pairs at 2.65 Å, 1/3 of the Co–Co pairs at 2.65 Å and 1/3 of the bridged Co–Co pairs at 3.75 Å", "energy_meV_per_magnetic_atom": 156}, {"order": "spins opposed in half of the Co–Mn pairs at 2.65 Å, half of the Co–Co pairs at 2.65 Å and all of the bridged Co–Co pairs at 3.75 Å (1.0 μB on Co)", "energy_meV_per_magnetic_atom": 280}]}, "ground_state": {"method": "r²SCAN", "program": "dft", "energy_above_hull_meV_per_atom": 86}, "notes_on_the_results": {"notes": ["By their coarse meshes of k-points, the list's energies can be several meV off.", "The polarisation is averaged over about 0.1 eV, and is negative since it favours the minority spin.", "The pairs that N bridges at over 140° are Co–N–Co at 3.75 Å (180°).", "This is the lowest state found from nine collinear starts. The list's distances and energies, per Mn or Co atom, are from rougher runs with fewer k-points, on the structure relaxed from parallel spins. With the two compared states relaxed and with the full k-points, the best other state (spins opposed in 1/3 of the Co–Mn pairs at 2.65 Å, 1/3 of Co–Co at 2.65 Å and 1/3 of bridged Co–Co at 3.75 Å) lies 131 meV per Mn or Co atom higher. The list leaves out further states, from +234 up."]}}